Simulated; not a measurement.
{"formula": "YbBi2O4", "space_group": "P2_1/m", "property": "magnetic ground state among collinear orders", "method": {"name": "r²SCAN+rVV10", "program": "dft", "known_error": "On compounds of Ce, Yb and the actinides in our tests, it told rightly whether a magnet has a net moment or is an antiferromagnet in 29 of 41, and gave moments to 30 of 43 that have no magnetic order. Its competing phases and elements may have used any of our builds. Put on one zero, their energies agreed within 0.13 meV per atom in nine of ten, but about one magnetic run in fifty ended in another state."}, "notes": ["The moments are spins alone, and a site's is that within a sphere whose radius is about 0.4 of its atom's shortest bond.", "The values with spin–orbit coupling rest on a further run, with no atom moved and the spins started along c. All the others leave it out.", "r²SCAN binds trivalent Yb too weakly, by about 0.6 eV for each Yb atom beyond its usual error, and divalent YbCl₂ by 0.4, in our tests against measurement. It also puts Yb's filled 4f levels too high, which narrows the gap of a compound of divalent Yb or closes it.", "r²SCAN+rVV10 can give a metal moments that are too large, or that the real one lacks, and can choose the wrong order."], "caution": "Some of these results are doubtful; see the notes after them.", "values": {"magnetic_order": "ferromagnetic", "kind_of_order_is_decided_in_this_method": false, "net_moment_μB_per_formula_unit": 0.5, "magnetisation_T": 0.051, "site_moments_μB": {"Yb": 0.57}, "spin_polarisation_at_fermi_level_percent": -76, "with_spin_orbit": {"sizes_of_spin_moments_μB": {"Yb": 0.49}, "net_spin_moment_μB_per_formula_unit": 0.4}, "without_it_on_the_same_k_points": {"sizes_of_spin_moments_μB": {"Yb": 0.56}, "net_spin_moment_μB_per_formula_unit": 0.43}, "list_of_orders_from_another_structure_or_filling": [{"order": "parallel spins", "energy_meV_per_magnetic_atom": 0}, {"order": "spins opposed in all of the Yb–Yb pairs at 3.61 Å, all at 3.72 Å and all at 9.27 Å", "energy_meV_per_magnetic_atom": 0.4}, {"order": "spins opposed in none of the Yb–Yb pairs at 3.61 Å, none at 3.72 Å and all at 9.27 Å", "energy_meV_per_magnetic_atom": 0.6}, {"order": "spins opposed in all of the Yb–Yb pairs at 3.61 Å, none at 3.72 Å and all at 9.27 Å", "energy_meV_per_magnetic_atom": 0.8}]}, "structure": {"cell": {"a": 6.148, "b": 3.893, "c": 9.678, "beta": 102.26}, "sites": [["Yb", "2e", 0.2371, 0.25, 0.4774], ["Bi", "2e", 0.0027, 0.25, 0.8354], ["Bi", "2e", 0.5083, 0.25, 0.1809], ["O", "2e", 0.1582, 0.25, 0.2273], ["O", "2e", 0.5761, 0.25, 0.4063], ["O", "2e", 0.6602, 0.25, 0.8957], ["O", "2e", 0.9752, 0.25, 0.6136]], "relaxed_in": "r²SCAN+rVV10", "starting_structure": "a guess, made by putting other elements into another crystal's structure, and relaxing or resizing it with learned potentials"}, "ground_state": {"method": "r²SCAN+rVV10", "program": "dft", "energy_above_hull_meV_per_atom": 123}, "notes_on_the_results": {"notes": ["By their coarse meshes of k-points, the list's energies can be several meV off.", "The runs in the list of orders had another structure, spin state or filling of the orbitals than the ground state, so their energies don't measure the coupling of its spins.", "The polarisation is averaged over about 0.1 eV, and is negative since it favours the minority spin.", "The crystal's relaxation began in space group C2/m with 14 atoms in the primitive cell, and didn't keep that symmetry.", "The magnetic order is undecided, since the lowest states are too close to rank with confidence. One of them has opposed spins and no net moment, and the values are for another.", "This is the lowest state found from 25 collinear starts. The list's distances and energies, per Yb, are from rougher runs with fewer k-points, on one structure from earlier in the search, far from the final one. With the two compared states relaxed and with the full k-points, the best other state (spins opposed in half of the pairs at 3.61 Å, half at 3.72 Å and all at 9.27 Å) lies 0.5 meV per Yb higher. The list leaves out further states, from +1.1 up.", "Parallel spins gain 80 meV per Yb by a distortion that changes the crystal's symmetry, to which an opposed order led, and the comparison allows for that. Much of that gain may come from another filling of the f orbitals, and not from the atoms' moves.", "With an open 4f shell on Yb, the crystal may really have a gap: in our tests r²SCAN left none in NaYbS₂, to which HSE06 gave 2.2 eV."]}}